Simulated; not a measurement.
{"formula": "RhSi64", "space_group": "P-43m", "property": "electric field gradients and quadrupole couplings", "method": {"name": "r²SCAN", "program": "dft", "known_error": "In our tests on 74 crystals, none a known magnet or with a U, 83 quadrupole couplings lay typically 10% from the measured ones, but small ones can be far off, and in four salts with nearly degenerate d orbitals Fe's Mössbauer splittings were mostly 1.6 to 3 times too large."}, "notes": ["The gradients are for atoms at rest. Vzz is the tensor's principal value of largest size. A site's number counts its element's sites in the structure's order.", "The gradients are those of the magnetic state, whose order, uneven filling of the orbitals or slight distortion can give a site a gradient or an asymmetry that the structure's symmetry forbids. Where it makes a site's atoms differ, the largest is given."], "caution": "Some of these results are doubtful; see the notes after them.", "values": {"sites": {"Rh": {"Vzz_1e21_V_per_m2": 0.0}, "Si1": {"Vzz_1e21_V_per_m2": -1.6, "asymmetry": 0.0, "Vzz_axis": "along ⟨111⟩ (along its bonds to Rh and Si)"}, "Si2": {"Vzz_1e21_V_per_m2": 0.72, "asymmetry": 0.0, "Vzz_axis": "along ⟨111⟩ (towards a neighbouring Si)"}, "Si3": {"Vzz_1e21_V_per_m2": 0.0}, "Si4": {"Vzz_1e21_V_per_m2": -0.03}, "Si5": {"Vzz_1e21_V_per_m2": 1.92, "asymmetry": 0.68, "Vzz_axis": "along ⟨100⟩"}, "Si6": {"Vzz_1e21_V_per_m2": 0.06, "asymmetry": 0.48, "Vzz_axis": "along ⟨110⟩"}, "Si7": {"Vzz_1e21_V_per_m2": -0.15, "asymmetry": 0.88, "Vzz_axis": "at 39° to its shortest bond (to Si)"}, "Si8": {"Vzz_1e21_V_per_m2": -0.25, "asymmetry": 0.94, "Vzz_axis": "towards a neighbouring Si"}, "Si9": {"Vzz_1e21_V_per_m2": -0.13, "asymmetry": 0.59, "Vzz_axis": "at 29° to its shortest bond (to Si)"}}}, "structure": {"cell": {"a": 10.897}, "sites": [["Rh", "1a", 0, 0, 0], ["Si", "4e", 0.1297, 0.1297, 0.1297], ["Si", "4e", 0.2527, 0.2527, 0.2527], ["Si", "4e", 0.6249, 0.6249, 0.6249], ["Si", "4e", 0.7497, 0.7497, 0.7497], ["Si", "6f", 0.2496, 0, 0], ["Si", "6g", 0.2501, 0.5, 0.5], ["Si", "12h", 0.2496, 0.5, 0], ["Si", "12i", 0.125, 0.125, 0.6257], ["Si", "12i", 0.3757, 0.3757, 0.1247]], "relaxed_in": "r²SCAN", "starting_structure": "a calculated one from the Open Quantum Materials Database"}, "ground_state": {"method": "r²SCAN", "program": "dft", "energy_above_hull_meV_per_atom": 42, "magnetic_order": "antiferromagnetic", "kind_of_order_is_decided_in_this_method": false}, "notes_on_the_results": {"notes": ["By Löwdin's projections, Si1's p orbital along the axis of Vzz holds 0.97 electrons, and the two across it 0.93 each on average; Si2's p orbital along the axis of Vzz holds 0.90 electrons, and the two across it 0.94 each on average; Si5's p orbital along the axis of Vzz holds 0.89 electrons, and the two across it 0.97 each on average. These counts move charge from anions to cations, so they compare only between sites with like neighbours, and to about 0.03 electron. In our tests an imbalance of under 0.2 electron followed the gradient poorly.", "At Si3, Vzz is under 0.005 in size, and is counted as zero.", "At Si4 the asymmetry comes out as 0.00, with Vzz along ⟨111⟩ (towards a neighbouring Si). Only Vzz is given as a value, and it shows only that the gradient is near zero, since in a metal so small a one may be mostly the k-mesh's noise.", "Where the asymmetry is near 1, Vzz's sign and axis say little.", "The remaining notes are on the crystal's structure and ground state.", "The magnetic order is undecided, since the lowest states are too close to rank with confidence. DFT often gives a metal weak moments that the real one lacks, so this one's may not be real.", "The ground state's Fermi level lies about 0.2 eV below a gap of about 0.4 eV, with 2 holes between them for every 130 atoms.", "The ground state leaves out spin–orbit coupling, which is strong on Rh, and can change or remove the moments, and with them the order and any gap."]}, "run_times": {"this_property": ["r²SCAN single point with electric field gradients, 2 runs (130 atoms, spin-polarised): 3.3 min (3×3×3 k-mesh) and 4.1 min (4×4×4 k-mesh) on 16 vCPUs (Intel Xeon).", "r²SCAN single point (130 atoms, 128 k-points, spin-polarised): 11 min on 16 vCPUs (Intel Xeon).", "Together these used 5.0 vCPU-hours."]}}